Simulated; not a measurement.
{"formula": "Mn2SiO5", "space_group": "Pnnm", "property": "relaxed structure and formation energy", "method": {"name": "r²SCAN+U (U = 1.7 eV on Mn)", "program": "dft", "known_error": "On oxides and halides with a U in our tests, it missed measured formation enthalpies by 0.03 eV per atom and volumes by 1% on average. Its competing phases and elements may have used any of our builds. Put on one zero, their energies agreed within 0.13 meV per atom in nine of ten, but about one magnetic run in fifty ended in another state."}, "notes": ["A learned potential took the relaxation's first steps, and DFT finished it. No distortion of lower symmetry was looked for, except any that an order of spins or orbitals brings, so the crystal may be unstable against one.", "The hull is built from a list of measured and predicted phases of these elements, in the same method. Most of those were relaxed by a learned potential and then loosely by DFT, which in a few left the potential's cell as it was.", "The energies of the metals with a U, and of O₂, F₂ and Cl₂, each have a shift that is fitted to measured formation enthalpies.", "A label such as Mn1 counts that element's sites, in the structure's order.", "The formation energy is relative to Mn's fitted energy, diamond Si and O₂'s fitted energy.", "Our list of phases has no other structure of this formula, so none was compared.", "In our tests on oxides, the gap in r²SCAN with a U missed measured ones by 0.5 eV on average, and was about as often too wide as too narrow.", "r²SCAN+U can choose the wrong magnetic order, or give one to a crystal that really has none."], "caution": "Some of these results are doubtful; see the notes after them.", "structure": {"cell": {"a": 8.061, "b": 8.356, "c": 5.78}, "sites": [["Mn", "4e", 0, 0, 0.2463], ["Mn", "4g", 0.3609, 0.1213, 0], ["Si", "4g", 0.257, 0.7505, 0], ["O", "4g", 0.1335, 0.0781, 0], ["O", "4g", 0.3627, 0.5802, 0], ["O", "4g", 0.403, 0.8887, 0], ["O", "8h", 0.1472, 0.7674, 0.2317]], "relaxed_in": "r²SCAN+U (U = 1.7 eV on Mn)", "before_relaxation": {"source": "a calculated one from the Alexandria database", "space_group": "Pnnm", "cell": {"a": 8.183, "b": 8.435, "c": 5.898}, "sites": [["Mn", "4e", 0, 0, 0.2466], ["Mn", "4g", 0.3603, 0.1235, 0], ["Si", "4g", 0.2572, 0.7508, 0], ["O", "4g", 0.1317, 0.0817, 0], ["O", "4g", 0.3625, 0.5799, 0], ["O", "4g", 0.4024, 0.8884, 0], ["O", "8h", 0.1477, 0.7676, 0.2295]]}}, "values": {"formation_energy_eV_per_atom": -2.406, "energy_above_hull_meV_per_atom": 34, "band_gap_eV": 1.37, "gap_is_direct": false, "least_direct_gap_eV": 1.39, "density_g_per_cm3": 3.72, "volume_Å3_per_atom": 12.17, "magnetic_order": "antiferromagnetic", "kind_of_order_is_decided_in_this_method": false, "net_moment_μB_per_formula_unit": 0.0, "dimensions_of_bonding": 3, "is_polar": false, "nearest_neighbours_Å": {"Si–O": 1.61, "Mn–O": 1.87}, "neighbours": {"Mn1": "6 O (2 at 1.90, 2 at 1.96 and 2 at 2.28 Å) [MnO₆ octahedron, uneven bonds, angles 83 to 97°]", "Mn2": "5 O (1 at 1.87, 1 at 1.90 and 3 at 1.97 Å) [distorted MnO₅ trigonal bipyramid]", "Si": "4 O (2 at 1.61, 1 at 1.65 and 1 at 1.66 Å) [SiO₄ tetrahedron, angles 104 to 112°]", "O1": "3 Mn (1 at 1.87 and 2 at 1.90 Å)", "O2 and O3": "1 Si at 1.65 to 1.66 Å and 2 Mn at 1.90 to 1.97 Å", "O4": "1 Si at 1.61 Å and 2 Mn at 1.97 and 2.28 Å"}, "shortest_distances_of_other_pairs_Å": {"Mn–Mn": 2.85, "Mn–Si": 3.21}, "lowest_mixture_of_other_formulas": [{"formula": "Mn7SiO12", "space_group": "I4_1/acd", "share_of_atoms": 0.625, "formation_energy_eV_per_atom": -2.225}, {"formula": "SiO2", "space_group": "P3_221", "share_of_atoms": 0.281, "formation_energy_eV_per_atom": -3.12, "structure_is_from": "the Materials Project"}, {"formula": "MnO2", "space_group": "P4_2/mnm", "share_of_atoms": 0.094, "formation_energy_eV_per_atom": -1.836, "structure_is_from": "the Materials Project"}], "energy_above_that_mixture_meV_per_atom": 34}, "notes_on_the_results": {"notes": ["Through its 6 O, Mn1 shares edges with 2 Mn, and corners with 4 Mn (Mn–O–Mn 119 to 128°) and 4 Si. Through its 5 O, Mn2 shares an edge with 1 Mn, and corners with 4 Mn (Mn–O–Mn 119 to 128°) and 4 Si. Through its 4 O, Si shares corners with 8 Mn.", "The magnetic order is undecided, since the lowest states are too close to rank with confidence.", "The gap depends on the order: in r²SCAN+U and on the same k-points, another state, with a net moment of 2.0 μB per formula unit, has a gap that is 0.29 eV narrower.", "In its magnetic order, a distortion strains the crystal by up to 0.2% and shifts atoms by up to 0.01 Å, which is averaged out in the structure that is given.", "Occupations of the d shells' natural orbitals, out of 1 for each spin, with U = 1.7 eV on Mn: Mn1, majority 1.00 × 2, 0.99, 0.98, 0.44 and minority 0.24, 0.14, 0.07 × 3; Mn2, majority 0.99 × 4, 0.41 and minority 0.23, 0.12, 0.10, 0.08 × 2.", "The electrons with a U may settle in several states, and this is the lowest that a search found in this cell.", "The band gap is indirect, from Γ to a point near k = (0, 0, 0.44). The least direct gap lies at Γ. Here k is in the reciprocal axes of the conventional cell."]}, "run_times": {"relaxation_and_ground_state": ["The learned potential PET-OMat, first guess at the structure, which DFT may not use (32 atoms): 9 s on 4 vCPUs (AMD EPYC).", "r²SCAN+U single point, 4 runs (32 atoms, spin-polarised): from 26 s (24 k-points) to 29 s (16 k-points, light settings) on 4 vCPUs (AMD EPYC), summing to 1.8 min.", "r²SCAN+U single point, 50 runs (spin-polarised): from 10 s (32 atoms, 48 k-points, light settings) to 2.1 min (32 atoms, 128 k-points) on 16 vCPUs (AMD EPYC), summing to 20 min.", "r²SCAN+U search for the lowest filling of the orbitals, 2 runs (32 atoms, 8 k-points, spin-polarised, light settings): 26 to 80 s each on 4 vCPUs (AMD EPYC).", "r²SCAN+U relaxation, 4 runs (spin-polarised): from 27 s (32 atoms, 24 k-points, 6 steps) to 71 s (32 atoms, 24 k-points, 8 steps) on 16 vCPUs (AMD EPYC), summing to 3.1 min.", "r²SCAN+U single point with band energies, 3 runs (32 atoms, 128 k-points, spin-polarised): from 57 s (bands at 10 k-points) to 1.7 min (bands at 70 k-points) on 16 vCPUs (AMD EPYC), summing to 3.7 min.", "Together these used 7.3 vCPU-hours."]}}